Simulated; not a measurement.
{"formula": "Ti3Ni3GeSi2", "space_group": "P-62m", "property": "Bader charges", "method": {"name": "r²SCAN, with Bader's analysis of the density", "program": "our DFT code", "known_error": "In our tests on over 100 crystals, our DFT code's and VASP's mean charges of an element differed by 0.01 e in the median, and by about 0.3 e at most, in perchlorates, where our DFT code's match a calculation with all the electrons."}, "notes": ["A Bader charge is not an oxidation state: in a salt it's usually smaller, and in an alloy it also counts how the atoms share the space.", "Our own script averages the atoms' charges, and gives any maximum of the density on a bond between two like atoms of a non-metal or metalloid to those atoms.", "Electrons between the atoms, as in an electride, count as an atom's unless the density has a maximum there."], "values": {"mean_charges_e": {"Ti": 1.42, "Ni": -0.62, "Ge": -0.62, "Si": -0.88}, "mean_basin_volumes_Å3": {"Ti": 9.9, "Ni": 13.5, "Ge": 16.1, "Si": 16.4}}, "structure": {"cell": {"a": 6.093, "c": 3.705}, "sites": [["Ti", "3f", 0.4296, 0, 0], ["Ni", "3g", 0.7448, 0, 0.5], ["Ge", "1a", 0, 0, 0], ["Si", "2d", "1/3", "2/3", 0.5]], "relaxed_in": "r²SCAN", "starting_structure": "a calculated one from the Open Quantum Materials Database"}, "ground_state": {"method": "r²SCAN", "program": "our DFT code", "energy_above_hull_meV_per_atom": 62, "magnetic_order": "none"}, "run_times": {"this_property": ["Our DFT code, r²SCAN single point with Bader charges (9 atoms, 832 k-points): 23 s on 4 vCPUs (AMD EPYC)."]}}